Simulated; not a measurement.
{"formula": "PdCu3Zn4", "space_group": "I4/mmm", "property": "electric field gradients and quadrupole couplings", "method": {"name": "r²SCAN", "program": "our DFT code", "known_error": "In our tests on 74 crystals, 83 quadrupole couplings of various elements lay typically 10% from the measured ones, and within 25% four times in five, though small ones can be far off."}, "notes": ["The gradients are for atoms at rest. Vzz is the tensor's principal value of largest size. A coupling is the size of eQVzz/h, for the isotope's tabulated quadrupole moment Q (Stone, IAEA, INDC(NDS)-0833, 2021). A site's number counts its element's sites in the structure's order.", "The gradient at Pd is what is left of large parts that cancel. In our repeats of gradients over 0.3 × 10²¹ V/m² that passed our other checks, our DFT code's and VASP's sizes differed by over a quarter at 3 of 36 sites of Pd and 12 of 55 of Pt."], "caution": "Some of these results are doubtful; see the notes after them.", "values": {"sites": {"Pd": {"Vzz_1e21_V_per_m2": 1.63, "asymmetry": 0.0, "isotope": "105Pd", "quadrupole_coupling_size_MHz": 26.0, "highest_NQR_line_MHz": 7.81}, "Cu1": {"Vzz_1e21_V_per_m2": 3.22, "asymmetry": 0.0, "Vzz_axis": "along c", "isotope": "63Cu", "quadrupole_coupling_size_MHz": 17.1, "highest_NQR_line_MHz": 8.57}, "Cu2": {"Vzz_1e21_V_per_m2": 1.37, "asymmetry": 0.0, "Vzz_axis": "along c", "isotope": "63Cu", "quadrupole_coupling_size_MHz": 7.3, "highest_NQR_line_MHz": 3.65}, "Zn": {"Vzz_1e21_V_per_m2": 1.52, "asymmetry": 0.2, "isotope": "67Zn", "quadrupole_coupling_size_MHz": 4.49, "highest_NQR_line_MHz": 1.34}}}, "structure": {"cell": {"a": 3.916, "c": 13.442}, "sites": [["Pd", "2a", 0, 0, 0], ["Cu", "2b", 0, 0, 0.5], ["Cu", "4e", 0, 0, 0.2477], ["Zn", "8g", 0, 0.5, 0.1284]], "relaxed_in": "r²SCAN", "starting_structure": "a calculated one from the Alexandria database"}, "ground_state": {"method": "r²SCAN", "program": "our DFT code", "energy_above_hull_meV_per_atom": 11, "magnetic_order": "none"}, "notes_on_the_results": {"notes": ["At Cu2, a coarser mesh of k-points changes the gradient by 5%.", "By Löwdin's projections, Cu1's d orbitals hold 9.83 electrons, and dxy + dx²−y² − (dxz + dyz)/2 − dz² is 0.00, with z along the axis of Vzz; Cu2's d orbitals hold 9.82 electrons, and dxy + dx²−y² − (dxz + dyz)/2 − dz² is 0.00, with z along the axis of Vzz. These counts move charge from anions to cations, so they compare only between sites with like neighbours, and to about 0.03 electron. A positive imbalance makes Vzz more positive, but uneven p orbitals, which aren't counted, often outweigh it.", "At Pd and Zn, a coarser mesh of k-points may change the gradient by up to a quarter, or by 0.04 × 10²¹ V/m² where it is small."]}, "run_times": {"this_property": ["Our DFT code, r²SCAN single point with electric field gradients (8 atoms, 3,888 k-points): 24 s on 16 vCPUs (AMD EPYC).", "Our DFT code, r²SCAN single point with electric field gradients (8 atoms, 1,944 k-points): 35 s on 4 vCPUs (AMD EPYC).", "Our DFT code, r²SCAN single point (8 atoms, 972 k-points): 30 s on 4 vCPUs (AMD EPYC).", "Together these used 11 vCPU-minutes."]}}